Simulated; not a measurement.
{"property": "hyperfine couplings of a paramagnetic defect, as ESR and ENDOR would see them", "host": "wurtzite ZnO", "formula": "ZnO", "defect": "Ag on a site of Zn next to Li on a site of Zn", "symbol": "Ag_Zn–Li_Zn", "charge": -1, "spin_S": "1/2", "method": "Every coupling is calculated by DFT, and not measured, in the plane-wave PAW program VASP 6.6.1 (a patched build), with the tensors as in Szász, Hornos, Marsman and Gali (Phys. Rev. B 88, 075202). Each is under its method's name: the screened hybrid HSE06; DD-PBE0, an unscreened hybrid with a share of 1/ε∞ = 0.229 of exact exchange (with ε∞ from r²SCAN in our DFT code); the meta-GGA r²SCAN; or the GGA PBEsol. With less exact exchange a trapped carrier tends to spread further. The cell has 140 sites, on r²SCAN's lattice from our DFT code, with the Γ point alone, a cutoff of 435 eV and the PAW files Ag_sv_GW, Li_sv_GW, O and Zn_GW. The starting structure and the spin came from an earlier search over sites, shapes and spins, in r²SCAN and HSE06 in our DFT code. HSE06 relaxed it at that spin, aiming at forces under 0.05 eV/Å. Each method was then made self-consistent at that one structure and spin, from HSE06's orbitals. To show the one k-point's error, which is probably smaller in the hybrids, PBEsol was also run on a 2×2×2 Monkhorst–Pack mesh. The contact term includes VASP's perturbative term for the core's polarisation at Ag and O, which VASP finds with a GGA's potential in every method. It leaves out the frozen core's polarisation at Zn. The calculation is scalar-relativistic, with no spin–orbit coupling, and so has no g shift and no orbital term. It has no vibrations either. Nuclear spins, moments and abundances are from EasySpin's table, after Stone (IAEA INDC(NDS)-0658 and 0650). For Zn the quadrupole moment is from Stone's later table (INDC(NDS)-0833).", "lab_check": "For transition-metal guests' own nuclei, the method missed its check against 28 measured couplings: HSE06's median error in a coupling's size was 39%, with 8 within 30%. DD-PBE0's was 39%, r²SCAN's 51% and PBEsol's 48%. Even the 16 d³ and d⁵ ions of V to Fe, which have little orbital moment, were all too small in size in HSE06, by 30 to 57%. The 5 d⁷ and d⁸ ions of Co, Ni and Cu, whose orbital term is left out, were all too large, by 15 to 216%. For nuclei other than transition-metal guests' own, the method passed its check against 73 measured couplings of 45 centres: HSE06's median error in a coupling's size was 7%, with 65 within 30%. DD-PBE0's was 7%, r²SCAN's 10% and PBEsol's 19%. HSE06's median error in 16 measured quadrupole couplings' sizes was 8%, and 58 of 71 centres had the point group of their source's model. Signs weren't checked, and many of the measured values were read from abstracts or from others' tables. Another 8 measured centres have no finished calculation.", "known_error": "In tests in HSE06 on a few centres, the largest coupling of the atom with the most spin changed by up to 7% in a cell twice as large (5 centres, in SiC, AlN, Si₃N₄ and HfO₂), by up to 3% with a higher cutoff and finer grids (9 centres), and by under 1% when relaxed further (10). In the first two of those tests, weaker couplings changed by up to 11% and 6%. All of those were at the Γ point. For five more centres in smaller cells of InGaZnO₄, In₂O₃ and ZnO, three of them at a mean-value point, the higher cutoff and finer grids changed none by over 4%. In narrower gaps the spin reaches further, and the errors are larger: for Se⁺ in Si, in PBEsol, 512 sites on a mesh changed the nearest Si's coupling by about 20%, and a weaker one by over a factor of two. Each PAW file was tested on a few small radicals or free ions, against all-electron X2C in PySCF in the same functional, with the coupling's operator by our own code. Each isotope below has VASP's error in a for the worst test with s-like spin, and for the worst with pure p or d spin, whose a comes from polarisation alone, where there was such a test. Those errors are percentages of the all-electron HSE06 value, and a positive one lies on the side away from zero. With p or d spin, much of r²SCAN's and PBEsol's difference from HSE06 in a is this error in the core's treatment, so b and the atoms' spins compare the functionals more fairly. The field gradients weren't tested in that way. Quadrupole couplings of B, Zn, Ga, Ge and In may be somewhat off. Searching 61 defects again, with three times the random moves, found a lower state at 7 of their 183 stable charges (4%).", "definitions": "Couplings are for H = S·A·I, with the state's whole spin S, and include the sign of the isotope's magnetic moment. The isotropic part a is the contact term. The axial part b is half of the dipolar principal value of largest size, so an axial tensor has a + 2b along its axis and a − b across it. At g = 2, 28.0 MHz splits a line by 1 mT. Vzz is the electric field gradient's principal value of largest size, and η is |Vxx − Vyy|/|Vzz|. In the methods other than HSE06, b and Vzz are from the principal values whose axes lie nearest to HSE06's. An atom's spin is the net spin, in electrons, of all the space that is nearer to it than to any other atom, so a vacancy's is shared among its neighbours. The parts by angular momentum are those within its PAW sphere, which misses much of a diffuse orbital and can take in some of a neighbour's. Places are in Å from the defect's middle. They and the axes are in the Cartesian frame of the primitive cell below. A small v is a vacancy.", "notes": ["Spin lies in the d shell of Ag. Except in high-spin d⁵ and octahedral d³, the missing orbital term can change its couplings by up to a factor of three, or even their sign.", "The quadrupole coupling of Li may be somewhat too large. "], "structure_in_HSE06": {"in_words": "One Ag lies 0.44 Å from a 4-fold site of Zn, with 4 O at 2.02 to 2.31 Å. One Li lies on a 4-fold site of Zn, with 4 O at 1.92 to 2.09 Å. Those two atoms are 2.87 Å apart.", "atoms_as_element_x_y_z_spin": ["Ag 0.00 0.78 -1.21 0.43", "Li 0.00 -0.78 1.21 0.00", "O 0.00 -0.74 3.13 0.01", "O 1.60 -1.66 0.47 0.00", "O -1.60 -1.66 0.47 0.00", "O 0.00 1.26 0.76 0.26", "O 0.00 -0.99 -2.32 0.10", "O 1.68 2.07 -2.10 0.08", "O -1.69 2.07 -2.10 0.08"]}, "spin_on_all_atoms_by_element": {"HSE06": {"Ag": 0.43, "Li": 0.0, "O": 0.55, "Zn": 0.01}, "DD-PBE0": {"Ag": 0.43, "Li": 0.0, "O": 0.55, "Zn": 0.01}, "r²SCAN": {"Ag": 0.37, "Li": 0.0, "O": 0.59, "Zn": 0.04}, "PBEsol": {"Ag": 0.33, "Li": 0.0, "O": 0.59, "Zn": 0.07}, "PBEsol on the mesh": {"Ag": 0.34, "Li": 0.0, "O": 0.59, "Zn": 0.06}}, "isotopes": {"¹⁰⁷Ag": {"I": "1/2", "γ/2π_MHz/T": -1.731, "natural_abundance_percent": 51.839, "tests_on_radicals": {"with pure d spin": {"all_electron_a_in_HSE06_MHz": 108, "VASP's_error_percent": {"HSE06": 2}}, "with s-like spin": {"all_electron_a_in_HSE06_MHz": -1759, "VASP's_error_percent": {"HSE06": 1, "r²SCAN": 1, "PBEsol": 0}}, "VASP's_error_in_b_in_HSE06_percent": 1}}, "⁷Li": {"I": "3/2", "γ/2π_MHz/T": 16.548, "Q_barn": -0.04, "natural_abundance_percent": 92.41, "tests_on_radicals": {"with s-like spin": {"all_electron_a_in_HSE06_MHz": 385, "VASP's_error_percent": {"HSE06": -5, "r²SCAN": -7, "PBEsol": -4}}}}, "¹⁷O": {"I": "5/2", "γ/2π_MHz/T": -5.774, "Q_barn": -0.0256, "natural_abundance_percent": 0.038, "tests_on_radicals": {"with s-like spin": {"all_electron_a_in_HSE06_MHz": -275, "VASP's_error_percent": {"HSE06": 3, "r²SCAN": 15, "PBEsol": 6}}, "with pure p spin": {"all_electron_a_in_HSE06_MHz": -58.8, "VASP's_error_percent": {"HSE06": 5, "r²SCAN": 69, "PBEsol": 19}}, "VASP's_error_in_b_in_HSE06_percent": 2}}, "⁶⁷Zn": {"I": "5/2", "γ/2π_MHz/T": 2.669, "Q_barn": 0.122, "natural_abundance_percent": 4.1, "tests_on_radicals": {"with s-like spin": {"all_electron_a_in_HSE06_MHz": 577, "VASP's_error_percent": {"HSE06": -2, "r²SCAN": -1, "PBEsol": 0}}, "VASP's_error_in_b_in_HSE06_percent": 3}}}, "about_the_shells": "No symmetry was imposed on the runs. The approximate point group has those of the crystal's operations that keep the nearby atoms within 0.07 Å (0.2 Å in a flexible network, if its bonds match), and the main spins and their couplings within 15%, in HSE06 or on a mesh if one was run. Spins and tensors are averaged over it, since the supercell and its k-point often have less symmetry than the defect. Where they split like nuclei by more than that, the group found is too low. A shell is the nuclei of one element that lie about as far from the defect's middle and whose principal values match within about 5% of the largest, by symmetry or by chance. Its values are their mean, and its place, neighbours and axis are those of one of them. Only the defect's own atoms, those with the most spin and the most strongly coupled are given, and none that lies nearly as close to the defect's image in the next cell. The values are for one frozen structure, whose spin can be gathered on fewer atoms than ESR finds. A real centre that hops or tunnels between like distortions shows their average, and one on another of the host's sites may differ.", "approximate_point_group": "Cs", "shells": [{"nucleus": "¹⁰⁷Ag", "count": 1, "role": "the defect's own and the one with the most spin in HSE06", "place_Å": "0.00 0.78 -1.21", "neighbours": "4 O at 2.02 to 2.31 Å", "spin_on_each_atom": {"HSE06": 0.435, "DD-PBE0": 0.43, "r²SCAN": 0.369, "PBEsol": 0.33, "PBEsol on the mesh": 0.344}, "spin_in_its_sphere_in_HSE06": {"s": 0.006, "p": 0.002, "d": 0.402}, "isotropic_a_MHz": {"HSE06": -13.7, "DD-PBE0": -15.2, "PBEsol": -48.0, "PBEsol on the mesh": -39.0}, "core's_part_of_a_in_HSE06_MHz": 15.0, "axial_b_MHz": {"HSE06": -29.5, "DD-PBE0": -29.0, "r²SCAN": -24.1, "PBEsol": -19.9, "PBEsol on the mesh": -20.9}, "principal_values_in_HSE06_MHz": [-72.7, 18.2, 13.4], "axis_of_b_in_HSE06": "0.00 0.50 0.87"}, {"nucleus": "⁷Li", "count": 1, "role": "the defect's own", "place_Å": "0.00 -0.78 1.21", "from_the_nearest_atom_with_the_most_spin_Å": 2.87, "neighbours": "4 O at 1.92 to 2.09 Å", "spin_on_each_atom": {"HSE06": 0.002, "DD-PBE0": 0.002, "r²SCAN": 0.002, "PBEsol": 0.004, "PBEsol on the mesh": 0.004}, "isotropic_a_MHz": {"HSE06": -1.25, "DD-PBE0": -1.21, "PBEsol": -0.73, "PBEsol on the mesh": -0.47}, "axial_b_MHz": {"HSE06": 1.05, "DD-PBE0": 1.04, "r²SCAN": 0.93, "PBEsol": 0.84, "PBEsol on the mesh": 0.86}, "principal_values_in_HSE06_MHz": [-2.9, -1.71, 0.85], "axis_of_b_in_HSE06": "0.00 0.86 -0.50", "quadrupole_coupling_eQVzz/h_MHz": {"HSE06": -0.1, "DD-PBE0": -0.1, "r²SCAN": -0.1, "PBEsol": -0.09, "PBEsol on the mesh": -0.09}}, {"nucleus": "¹⁷O", "count": 1, "place_Å": "0.00 1.26 0.76", "from_the_nearest_atom_with_the_most_spin_Å": 2.02, "neighbours": "2 Zn at 1.92 Å, 1 Ag at 2.02 Å and 1 Li at 2.09 Å", "spin_on_each_atom": {"HSE06": 0.257, "DD-PBE0": 0.254, "r²SCAN": 0.226, "PBEsol": 0.198, "PBEsol on the mesh": 0.203}, "spin_in_its_sphere_in_HSE06": {"s": 0.005, "p": 0.218}, "isotropic_a_MHz": {"HSE06": -26.8, "DD-PBE0": -25.3, "r²SCAN": -34.1, "PBEsol": -10.6, "PBEsol on the mesh": -12.3}, "core's_part_of_a_in_HSE06_MHz": 36.4, "axial_b_MHz": {"HSE06": -42.4, "DD-PBE0": -41.9, "r²SCAN": -37.0, "PBEsol": -31.1, "PBEsol on the mesh": -31.7}, "principal_values_in_HSE06_MHz": [-112, 15.8, 15.3], "axis_of_b_in_HSE06": "0.00 -0.33 0.95", "quadrupole_coupling_eQVzz/h_MHz": {"HSE06": -4.82, "DD-PBE0": -4.75, "r²SCAN": -3.91, "PBEsol": -3.38, "PBEsol on the mesh": -3.34}, "η_in_HSE06": 0.72}, {"nucleus": "¹⁷O", "count": 2, "place_Å": "-1.69 2.07 -2.10", "from_the_nearest_atom_with_the_most_spin_Å": 2.31, "neighbours": "3 Zn at 1.94 to 1.95 Å and 1 Ag at 2.31 Å", "spin_on_each_atom": {"HSE06": 0.076, "DD-PBE0": 0.077, "r²SCAN": 0.084, "PBEsol": 0.084, "PBEsol on the mesh": 0.086}, "spin_in_its_sphere_in_HSE06": {"s": 0.003, "p": 0.07}, "isotropic_a_MHz": {"HSE06": -22.8, "DD-PBE0": -22.3, "r²SCAN": -24.3, "PBEsol": -18.8, "PBEsol on the mesh": -15.5}, "core's_part_of_a_in_HSE06_MHz": 11.4, "axial_b_MHz": {"HSE06": -13.6, "DD-PBE0": -13.7, "r²SCAN": -14.3, "PBEsol": -13.5, "PBEsol on the mesh": -13.8}, "principal_values_in_HSE06_MHz": [-49.9, -9.26, -9.18], "axis_of_b_in_HSE06": "0.65 -0.58 0.48", "quadrupole_coupling_eQVzz/h_MHz": {"HSE06": 1.07, "DD-PBE0": 1.07, "r²SCAN": 1.06, "PBEsol": 1.1, "PBEsol on the mesh": 1.04}, "η_in_HSE06": 0.94}, {"nucleus": "¹⁷O", "count": 1, "place_Å": "0.00 -0.99 -2.32", "from_the_nearest_atom_with_the_most_spin_Å": 2.09, "neighbours": "3 Zn at 1.93 to 1.97 Å and 1 Ag at 2.09 Å", "spin_on_each_atom": {"HSE06": 0.096, "DD-PBE0": 0.097, "r²SCAN": 0.111, "PBEsol": 0.111, "PBEsol on the mesh": 0.111}, "spin_in_its_sphere_in_HSE06": {"s": 0.002, "p": 0.082}, "isotropic_a_MHz": {"HSE06": -14.8, "DD-PBE0": -14.0, "r²SCAN": -20.2, "PBEsol": -8.35, "PBEsol on the mesh": -10.4}, "core's_part_of_a_in_HSE06_MHz": 13.9, "axial_b_MHz": {"HSE06": -16.9, "DD-PBE0": -17.0, "r²SCAN": -18.8, "PBEsol": -18.0, "PBEsol on the mesh": -17.8}, "principal_values_in_HSE06_MHz": [-48.5, 2.37, 1.87], "axis_of_b_in_HSE06": "0.00 0.99 -0.11", "quadrupole_coupling_eQVzz/h_MHz": {"HSE06": -0.88, "DD-PBE0": -0.9, "r²SCAN": -1.13, "PBEsol": -1.15, "PBEsol on the mesh": -1.06}, "η_in_HSE06": 0.89}, {"nucleus": "⁶⁷Zn", "count": 2, "place_Å": "1.67 2.11 1.18", "from_the_nearest_atom_with_the_most_spin_Å": 3.21, "neighbours": "4 O at 1.92 to 1.98 Å", "spin_on_each_atom": {"HSE06": 0.0, "DD-PBE0": 0.001, "r²SCAN": 0.003, "PBEsol": 0.004, "PBEsol on the mesh": 0.004}, "spin_in_its_sphere_in_HSE06": {"s": -0.002, "p": -0.002, "d": 0.005}, "isotropic_a_MHz": {"HSE06": -7.32, "DD-PBE0": -7.21, "r²SCAN": -7.73, "PBEsol": -6.23, "PBEsol on the mesh": -6.08}, "axial_b_MHz": {"HSE06": -0.53, "DD-PBE0": -0.55, "r²SCAN": -0.76, "PBEsol": -0.82, "PBEsol on the mesh": -0.8}, "principal_values_in_HSE06_MHz": [-8.39, -7.01, -6.56], "axis_of_b_in_HSE06": "-0.66 0.72 0.19", "quadrupole_coupling_eQVzz/h_MHz": {"HSE06": -5.36, "DD-PBE0": -5.39, "r²SCAN": -5.73, "PBEsol": -5.9, "PBEsol on the mesh": -5.76}, "η_in_HSE06": 0.83}, {"nucleus": "⁶⁷Zn", "count": 2, "place_Å": "1.62 -1.73 -1.48", "from_the_nearest_atom_with_the_most_spin_Å": 3.0, "neighbours": "4 O at 1.94 to 1.99 Å", "spin_on_each_atom": {"HSE06": 0.003, "DD-PBE0": 0.004, "r²SCAN": 0.006, "PBEsol": 0.009, "PBEsol on the mesh": 0.008}, "spin_in_its_sphere_in_HSE06": {"s": -0.001, "p": -0.001, "d": 0.004}, "isotropic_a_MHz": {"HSE06": -3.83, "DD-PBE0": -3.75, "r²SCAN": -4.91, "PBEsol": -3.91, "PBEsol on the mesh": -2.77}, "axial_b_MHz": {"HSE06": -0.53, "DD-PBE0": -0.55, "r²SCAN": -0.85, "PBEsol": -1.0, "PBEsol on the mesh": -0.91}, "principal_values_in_HSE06_MHz": [-4.89, -3.63, -2.96], "axis_of_b_in_HSE06": "-0.40 -0.28 0.87", "quadrupole_coupling_eQVzz/h_MHz": {"HSE06": -7.53, "DD-PBE0": -7.54, "r²SCAN": -7.52, "PBEsol": -7.53, "PBEsol on the mesh": -7.45}, "η_in_HSE06": 0.5}, {"nucleus": "¹⁷O", "count": 1, "place_Å": "0.00 -0.74 3.13", "from_the_nearest_atom_with_the_most_spin_Å": 4.6, "neighbours": "1 Li at 1.92 Å and 3 Zn at 1.93 Å", "spin_on_each_atom": {"HSE06": 0.007, "DD-PBE0": 0.008, "r²SCAN": 0.012, "PBEsol": 0.014, "PBEsol on the mesh": 0.01}, "spin_in_its_sphere_in_HSE06": {"p": 0.007}, "isotropic_a_MHz": {"HSE06": -1.55, "DD-PBE0": -1.51, "r²SCAN": -2.32, "PBEsol": -1.06, "PBEsol on the mesh": -2.13}, "core's_part_of_a_in_HSE06_MHz": 1.14, "axial_b_MHz": {"HSE06": -1.43, "DD-PBE0": -1.46, "r²SCAN": -2.1, "PBEsol": -2.45, "PBEsol on the mesh": -1.68}, "principal_values_in_HSE06_MHz": [-4.42, -0.15, -0.1], "axis_of_b_in_HSE06": "0.00 0.78 -0.62", "quadrupole_coupling_eQVzz/h_MHz": {"HSE06": 3.09, "DD-PBE0": 3.1, "r²SCAN": 3.11, "PBEsol": 3.16, "PBEsol on the mesh": 3.26}, "η_in_HSE06": 0.05}], "agreement_between_methods": {"about": "Each is against HSE06. The overlap is 1 − Σ|s − s′|/Σ(|s| + |s′|) over all atoms, and is 1 where their spins are the same. The counts and the mean are over the shells above that have a principal value of 5 MHz or more in HSE06, and the mean is of the changes' sizes, in the principal value whose axis lies nearest to that of HSE06's largest. DD-PBE0 has nearly HSE06's share of exact exchange in this host, so their agreement is little test.", "DD-PBE0": {"overlap_of_the_atoms'_spins": 0.99, "shells_with_the_same_sign_of_a": "5 of 5", "same_strongest_shell": true, "mean_change_in_the_largest_principal_value_percent": 1}, "r²SCAN": {"overlap_of_the_atoms'_spins": 0.9, "shells_with_the_same_sign_of_a": "5 of 5", "same_strongest_shell": true, "mean_change_in_the_largest_principal_value_percent": 8}, "PBEsol": {"overlap_of_the_atoms'_spins": 0.84, "shells_with_the_same_sign_of_a": "5 of 5", "same_strongest_shell": false, "mean_change_in_the_largest_principal_value_percent": 16}}, "host_crystal": {"space_group": "P6_3mc", "primitive_cell_Å": ["3.2354 0.0000 0.0000", "-1.6177 2.8020 0.0000", "0.0000 0.0000 5.2115"], "supercell_matrix": [[2, 4, -1], [1, -3, -1], [-4, -3, -1]], "nearest_image_Å": 12.4}, "run_times": ["a rough start in PBEsol or PBEsol+U, an HSE06 relaxation, and the couplings in HSE06 and then in the three other methods, and in PBEsol on a mesh, in VASP (140 atoms): 7,476 s on 32 vCPUs (AMD EPYC)."]}